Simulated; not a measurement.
{"material": "Tl(0001) on Hf-ended SrHfO₃(010) (orthorhombic perovskite structure)", "family": "metal films on oxides and halides", "design": {"metal": "Tl(0001)", "substrate": "SrHfO3(010):Hf"}, "interface": "Tl(0001) on Hf-ended SrHfO₃(010) (orthorhombic perovskite structure)", "metal_structure": "hcp", "model": "A clean film on a clean face, at 0 K. It is strained to a common cell with at least six of its atoms to a layer, and never to a smaller one or a multiple of that, even where the two lattices match, so it usually meets the face at many different sites. The work of adhesion is the work to part them, or twice the metal's surface energy if that is less. The contact angle follows from it by the Young–Dupré equation.", "method": "r²SCAN+rVV10 with PAW at 450 eV, in the DFT code. The learned potential PET-MAD searched for the face's reconstruction and the film's placing, and DFT relaxed the lowest that it found, with the ceramic's lower half held and the film's outer layers rigid. There is no dipole correction. Each material's crystal and surface energy, and an insulator's band edges, were calculated once beforehand, and aren't among this design's timed runs.", "check_against_measurements": {"summary": "The work of adhesion was compared with published wetting, mostly read at second hand (Harding 1970, Ogino 1973, Li 1992, Gladkikh 2015, and others). Nearly all is of liquid drops, whose works were divided by 0.78, the median ratio of the liquids' measured tensions to the calculated surface energies. On 46 pairs, changes were 0.73 J/m² off, against 0.84 for predicting none, but changes of substrate alone were no better than predicting none, and Fe, Co and Ni on silica came out about 1 J/m² too low. So the least change is supported only for a change of metal. A single contact angle, fitted to all pairs, does better, at 0.60. Pairs that reacted in the laboratory were left out, though some are allowed here, such as Ti on MgO. The angle was not scored, and the height and the barrier are unchecked. Three pairs that were found later, on Y₂O₃ and BaTiO₃, were missed by 0.4 to 0.6 J/m², and leave those figures nearly as they are. Only 16 of the listed crystals were compared, so the rest are unchecked, as are films of Sb, Bi and compounds.", "properties": {"work of adhesion": {"bar": "missed, with an error in a change of 0.73 J/m² where at most 0.45 was allowed, and 73% of signs right where 80% were needed", "least_change_taken_as_resolved": "0.8 J/m²"}}, "failed": {"a work of adhesion's change between two substrates": "an error in a change of 0.68 J/m², against a bar of 0.45 and 0.60 for predicting no change"}}, "known_limit": "The work to part is the strained film's, while the metal's surface energy is the unstrained one. The contact angle, the cap on the work of adhesion and any interface energy therefore mix the two, and may be biased where the strain changes the film's area by over 5%, as it does in this cell. The size of that bias wasn't calculated.", "warnings": ["This face's ending names its highest atoms, or an ionic crystal's highest cation, which needn't make up its whole outer plane."], "work_of_adhesion_J_per_m2": 0.64, "work_to_part_J_per_m2": 0.64, "work_to_part_before_sides_relax_J_per_m2": 0.71, "work_to_part_by_PET_MAD_J_per_m2": 0.33, "given_back_as_sides_relax_J_per_m2": {"film": 0.03, "ceramic": 0.04}, "contact_angle_degrees": 69, "metal_surface_energy_J_per_m2": 0.47, "ceramic_surface_energy_mean_of_both_faces_J_per_m2": 1.52, "first_layer_above_highest_ceramic_atom_angstrom": 2.64, "first_layer_to_nearest_ceramic_atom": {"Tl–Sr": {"least_angstrom": 4.43, "mean_angstrom": 5.06, "film_atoms": 10, "film_atoms_near_the_least": 2, "near_means_within_angstrom": 0.35}, "Tl–O": {"least_angstrom": 2.84, "mean_angstrom": 3.3, "film_atoms": 10, "film_atoms_near_the_least": 4, "near_means_within_angstrom": 0.35}, "Tl–Hf": {"least_angstrom": 3.29, "mean_angstrom": 3.45, "film_atoms": 10, "film_atoms_near_the_least": 8, "near_means_within_angstrom": 0.35}}, "in_the_top_angstrom_of_a_cell_of_the_bare_face": "4 O and 2 Hf", "area_angstrom2": 99.8, "film_principal_strains": [-0.0105, -0.0434], "angle_as_laid_between_film_shortest_in_plane_bond_and_face_shortest_repeat_degrees": 0.0, "k_mesh": [5, 2, 1], "electron_barrier_with_HSE06_edges_eV": 2.22, "ceramic_HSE06_gap_on_its_mesh_eV": 5.88, "barrier_range_over_the_middle_atoms_eV": 0.47, "barrier_definition": "The bulk's HSE06 conduction edge, lined up on the electrostatic potential at the slab's middle atoms, less the slab's r²SCAN+rVV10 Fermi level. The range is the span of those atoms' line-ups. That span is between single sites of a thin, relaxed slab, and isn't the mean's error. In 173 test designs the innermost atoms alone moved the mean by at most about 0.25 eV.", "bulk_HSE06_and_r2SCAN_edges_seconds_on_16_CPUs": 79, "crystals": ["SrHfO₃ is indexed in Pnma, with a = 5.781 Å, b = 8.139 Å, c = 5.754 Å, as DFT relaxed it. It started from the Materials Project's entry mp-3378, which PET-MAD relaxed first."], "structure_relaxed_by_PET_MAD": {"cell_angstrom": [[0.0, 5.781, 0.0], [-17.261, 0.0, 0.0], [0.0, 0.0, 28.694]], "elements": ["Sr", "Sr", "Sr", "Sr", "Sr", "Sr", "O", "O", "O", "O", "O", "O", "O", "O", "O", "O", "O", "O", "Hf", "Hf", "Hf", "Hf", "Hf", "Hf", "O", "O", "O", "O", "O", "O", "Sr", "Sr", "Sr", "Sr", "Sr", "Sr", "O", "O", "O", "O", "O", "O", "O", "O", "O", "O", "O", "O", "Hf", "Hf", "Hf", "Hf", "Hf", "Hf", "O", "O", "O", "O", "O", "O", "Tl", "Tl", "Tl", "Tl", "Tl", "Tl", "Tl", "Tl", "Tl", "Tl", "Tl", "Tl", "Tl", "Tl", "Tl", "Tl", "Tl", "Tl", "Tl", "Tl", "Tl", "Tl", "Tl", "Tl", "Tl", "Tl", "Tl", "Tl", "Tl", "Tl", "Tl", "Tl", "Tl", "Tl", "Tl", "Tl", "Tl", "Tl", "Tl", "Tl"], "positions_angstrom": [[-11.607, 5.559, 5.641], [-5.853, 5.559, 5.641], [-0.099, 5.559, 5.641], [-8.531, 2.668, 5.642], [-2.777, 2.668, 5.642], [-14.285, 2.668, 5.642], [-6.136, 3.041, 5.5], [-0.382, 3.041, 5.5], [-11.89, 3.041, 5.5], [-8.248, 0.15, 5.5], [-2.494, 0.15, 5.5], [-14.002, 0.15, 5.5], [-9.842, 4.096, 7.228], [-4.088, 4.096, 7.228], [-15.596, 4.096, 7.228], [-10.296, 1.206, 7.228], [-4.542, 1.206, 7.228], [-16.049, 1.206, 7.228], [-8.638, 5.756, 7.483], [-2.884, 5.756, 7.483], [-14.391, 5.756, 7.483], [-11.5, 2.865, 7.483], [-5.747, 2.865, 7.483], [-17.254, 2.865, 7.483], [-7.004, 4.524, 7.822], [-1.251, 4.524, 7.822], [-12.758, 4.524, 7.822], [-7.38, 1.633, 7.822], [-1.626, 1.633, 7.822], [-13.134, 1.633, 7.822], [-8.572, 3.002, 9.661], [-2.812, 2.999, 9.66], [-14.354, 2.986, 9.696], [-5.81, 0.111, 9.662], [-0.029, 0.096, 9.694], [-11.571, 0.107, 9.66], [-9.026, 5.735, 9.587], [-3.283, 5.716, 9.586], [-14.738, 5.731, 9.574], [-11.099, 2.82, 9.586], [-5.356, 2.843, 9.587], [-16.903, 2.842, 9.573], [-7.275, 1.526, 11.283], [-1.535, 1.526, 11.319], [-13.01, 1.515, 11.311], [-7.107, 4.418, 11.286], [-1.373, 4.408, 11.31], [-12.848, 4.416, 11.322], [-11.462, 2.908, 11.526], [-5.727, 2.904, 11.536], [-17.207, 2.912, 11.532], [-8.66, 0.014, 11.536], [-2.922, 0.018, 11.527], [-14.442, 0.021, 11.533], [-10.214, 1.297, 11.885], [-4.432, 1.333, 11.849], [-15.941, 1.335, 11.742], [-9.952, 4.222, 11.842], [-4.171, 4.189, 11.878], [-15.703, 4.224, 11.744], [-6.375, 8.681, 14.872], [-4.668, 5.784, 14.734], [-9.74, 8.678, 14.763], [-8.026, 5.792, 14.87], [-13.286, 8.681, 14.64], [-11.442, 5.8, 13.925], [-16.723, 8.685, 14.89], [-14.938, 5.796, 14.897], [-20.223, 8.687, 13.935], [-18.38, 5.786, 14.645], [-6.357, 4.914, 17.664], [-4.583, 7.828, 17.555], [-9.842, 4.946, 17.555], [-8.063, 7.805, 17.67], [-13.2, 4.909, 17.57], [-11.549, 7.774, 17.554], [-16.71, 4.942, 17.632], [-14.976, 7.834, 17.632], [-20.14, 4.88, 17.552], [-18.487, 7.799, 17.564], [-6.348, 8.571, 20.436], [-4.622, 5.681, 20.436], [-9.8, 8.571, 20.436], [-8.074, 5.681, 20.436], [-13.252, 8.571, 20.436], [-11.526, 5.681, 20.436], [-16.705, 8.571, 20.436], [-14.979, 5.681, 20.436], [-20.157, 8.571, 20.436], [-18.431, 5.681, 20.436], [-6.348, 4.717, 23.194], [-4.622, 7.608, 23.194], [-9.8, 4.717, 23.194], [-8.074, 7.608, 23.194], [-13.252, 4.717, 23.194], [-11.526, 7.608, 23.194], [-16.705, 4.717, 23.194], [-14.979, 7.608, 23.194], [-20.157, 4.717, 23.194], [-18.431, 7.608, 23.194]]}, "structure_relaxed_by_DFT": {"cell_angstrom": [[0.0, 5.781, 0.0], [-17.261, 0.0, 0.0], [0.0, 0.0, 28.694]], "elements": ["Sr", "Sr", "Sr", "Sr", "Sr", "Sr", "O", "O", "O", "O", "O", "O", "O", "O", "O", "O", "O", "O", "Hf", "Hf", "Hf", "Hf", "Hf", "Hf", "O", "O", "O", "O", "O", "O", "Sr", "Sr", "Sr", "Sr", "Sr", "Sr", "O", "O", "O", "O", "O", "O", "O", "O", "O", "O", "O", "O", "Hf", "Hf", "Hf", "Hf", "Hf", "Hf", "O", "O", "O", "O", "O", "O", "Tl", "Tl", "Tl", "Tl", "Tl", "Tl", "Tl", "Tl", "Tl", "Tl", "Tl", "Tl", "Tl", "Tl", "Tl", "Tl", "Tl", "Tl", "Tl", "Tl", "Tl", "Tl", "Tl", "Tl", "Tl", "Tl", "Tl", "Tl", "Tl", "Tl", "Tl", "Tl", "Tl", "Tl", "Tl", "Tl", "Tl", "Tl", "Tl", "Tl"], "positions_angstrom": [[-11.607, 5.559, 5.641], [-5.853, 5.559, 5.641], [-0.099, 5.559, 5.641], [-8.531, 2.668, 5.642], [-2.777, 2.668, 5.642], [-14.285, 2.668, 5.642], [-6.136, 3.041, 5.5], [-0.382, 3.041, 5.5], [-11.89, 3.041, 5.5], [-8.248, 0.15, 5.5], [-2.494, 0.15, 5.5], [-14.002, 0.15, 5.5], [-9.842, 4.096, 7.228], [-4.088, 4.096, 7.228], [-15.596, 4.096, 7.228], [-10.296, 1.206, 7.228], [-4.542, 1.206, 7.228], [-16.049, 1.206, 7.228], [-8.638, 5.756, 7.483], [-2.884, 5.756, 7.483], [-14.391, 5.756, 7.483], [-11.5, 2.865, 7.483], [-5.747, 2.865, 7.483], [-17.254, 2.865, 7.483], [-7.004, 4.524, 7.822], [-1.251, 4.524, 7.822], [-12.758, 4.524, 7.822], [-7.38, 1.633, 7.822], [-1.626, 1.633, 7.822], [-13.134, 1.633, 7.822], [-8.575, 3.008, 9.658], [-2.82, 2.996, 9.65], [-14.362, 2.988, 9.68], [-5.811, 0.118, 9.657], [-0.022, 0.097, 9.681], [-11.565, 0.106, 9.651], [-9.022, 5.741, 9.578], [-3.283, 5.732, 9.57], [-14.744, 5.742, 9.565], [-11.103, 2.842, 9.57], [-5.362, 2.851, 9.578], [-16.902, 2.851, 9.565], [-7.275, 1.53, 11.271], [-1.523, 1.523, 11.294], [-13.005, 1.518, 11.272], [-7.11, 4.421, 11.27], [-1.38, 4.408, 11.271], [-12.862, 4.414, 11.296], [-11.474, 2.912, 11.506], [-5.728, 2.914, 11.528], [-17.217, 2.919, 11.524], [-8.657, 0.023, 11.528], [-2.91, 0.021, 11.506], [-14.428, 0.029, 11.524], [-10.205, 1.312, 11.836], [-4.445, 1.322, 11.805], [-15.919, 1.364, 11.724], [-9.939, 4.213, 11.804], [-4.18, 4.203, 11.841], [-15.727, 4.255, 11.724], [-6.392, 8.768, 14.777], [-4.736, 5.897, 14.379], [-9.673, 8.789, 14.384], [-8.018, 5.877, 14.779], [-13.348, 8.738, 14.414], [-11.467, 5.864, 14.083], [-16.669, 8.722, 14.765], [-15.001, 5.832, 14.762], [-20.195, 8.754, 14.082], [-18.323, 5.846, 14.426], [-6.311, 4.874, 17.42], [-4.565, 7.738, 17.312], [-9.851, 4.849, 17.312], [-8.104, 7.765, 17.422], [-13.184, 4.821, 17.327], [-11.522, 7.702, 17.193], [-16.736, 4.847, 17.398], [-14.94, 7.738, 17.398], [-20.157, 4.811, 17.195], [-18.493, 7.712, 17.328], [-6.347, 8.579, 20.072], [-4.621, 5.688, 20.072], [-9.8, 8.579, 20.072], [-8.073, 5.688, 20.072], [-13.252, 8.579, 20.072], [-11.526, 5.688, 20.072], [-16.704, 8.579, 20.072], [-14.978, 5.688, 20.072], [-20.156, 8.579, 20.072], [-18.43, 5.688, 20.072], [-6.347, 4.725, 22.83], [-4.621, 7.616, 22.83], [-9.8, 4.725, 22.83], [-8.073, 7.616, 22.83], [-13.252, 4.725, 22.83], [-11.526, 7.616, 22.83], [-16.704, 4.725, 22.83], [-14.978, 7.616, 22.83], [-20.156, 4.725, 22.83], [-18.43, 7.616, 22.83]]}, "run_times": ["search of a film's placings with PET-MAD (100 atoms): 83 s on 16 vCPUs (AMD EPYC).", "r²SCAN+rVV10 relaxation of a slab, 5 runs (40 to 100 atoms): 78 to 879 s each on 16 vCPUs (AMD EPYC, Intel Xeon).", "r²SCAN+rVV10 levels of a slab (100 atoms): 128 s on 16 vCPUs (AMD EPYC)."]}